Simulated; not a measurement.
{"formula": "Y2PtSe", "space_group": "R-3m", "property": "electric field gradients and quadrupole couplings", "method": {"name": "r²SCAN", "program": "dft", "known_error": "In our tests on 74 crystals, 83 quadrupole couplings of various elements lay typically 10% from the measured ones, and within 25% four times in five, though small ones can be far off."}, "notes": ["The gradients are for atoms at rest. Vzz is the tensor's principal value of largest size.", "Spin–orbit coupling is left out, which can move the gradients at and beside Pt. In our tests it moved some heavy elements' by next to nothing, and Bi's in Bi₂Se₃ by over half."], "caution": "Some of these results are doubtful; see the notes after them.", "structure": {"cell": {"a": 4.016, "c": 21.06}, "sites": [["Y", "6c", 0, 0, 0.2563], ["Pt", "3a", 0, 0, 0], ["Se", "3b", 0, 0, 0.5]], "relaxed_in": "r²SCAN", "starting_structure": "a calculated one from the Alexandria database"}, "values": {"sites": {"Y": {"Vzz_1e21_V_per_m2": -2.93, "asymmetry": 0.0}, "Pt": {"Vzz_1e21_V_per_m2": null}, "Se": {"Vzz_1e21_V_per_m2": 0.95, "asymmetry": 0.0, "Vzz_axis": "along c"}}}, "ground_state": {"method": "r²SCAN", "program": "dft", "energy_above_hull_meV_per_atom": 65, "magnetic_order": "none"}, "notes_on_the_results": {"notes": ["In 10²¹ V/m², Vzz comes out as −2.09 (asymmetry 0.00) at Pt. That isn't given as a value, since it's what is left of large parts that cancel, on which our codes have disagreed.", "By Löwdin's projections, Se's p orbital along the axis of Vzz holds 1.56 electrons, and the two across it 1.61 each on average. These counts move charge from anions to cations, so they compare only between sites with like neighbours, and to about 0.03 electron. In our tests an imbalance of under 0.2 electron followed the gradient poorly.", "At Y, a coarser mesh of k-points may change the gradient by up to a quarter, or by 0.04 × 10²¹ V/m² where it is small.", "The remaining notes are on the crystal's structure and ground state.", "Another structure of this formula, one from Alexandria in space group Cmcm, lies 42 meV per atom below the crystal."]}, "run_times": {"this_property": ["r²SCAN single point with electric field gradients (4 atoms, 10,976 k-points): 30 s on 16 vCPUs (Intel Xeon).", "r²SCAN single point with electric field gradients (4 atoms, 4,000 k-points): 40 s on 4 vCPUs (Intel Xeon).", "r²SCAN single point (4 atoms, 2,704 k-points): 49 s on 4 vCPUs (Intel Xeon).", "Together these used 14 vCPU-minutes."]}}